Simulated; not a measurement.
{"property": "XPS core-level shifts at a defect", "host": "zinc-blende ZnSe", "formula": "ZnSe", "space_group": "F-43m", "defect": "Li on a site of Zn next to a vacancy of Se", "symbol": "Li_Zn–v_Se(-1)", "charge": -1, "series": ["Core-level shifts of Li in zinc-blende ZnSe", "Core-level shifts of the host's atoms around a guest on a site of Zn next to a vacancy of Se in zinc-blende ZnSe"], "method": "Every value is calculated by DFT, and not measured, in the plane-wave PAW program VASP 6.6.1. The cell has 216 sites, on a lattice from r²SCAN in our DFT code, with one mean-value k-point, a cutoff of 320 eV, a finer grid for the density than usual and the PAW files Li_GW, Se_GW and Zn. The start is the lowest state of this charge in an earlier search of many sites, shapes and spins, in r²SCAN and HSE06. Its relaxation is in the meta-GGA r²SCAN, as a closed shell. That state's bonds, charges and core levels are used to choose at most three atoms, within 5.5 Å of the defect. On that structure, r²SCAN, the screened hybrid HSE06 and the GGA PBEsol give each one's binding energy as the difference of two total energies (ΔSCF), without and with a whole core hole. Its electron leaves the cell, the valence electrons relax, and the atoms and the other core electrons are held. The hole has no spin, and there is no spin–orbit coupling. Such an energy holds a constant of the PAW file, so only its shift is given, from a reference in the same supercell. Our own code aligns each cell with the perfect one by its far atoms' core levels, and takes out the potential of a charged defect's images, as Kumagai and Oba's point charges (Phys. Rev. B 89, 195205) in the crystal's calculated static permittivity. Bader charges are from critic2, with the smooth valence density summed in the whole density's basins, so they can differ from all-electron ones. The warm-ups start from neutral atoms' density, which in a charged cell draws a harmless warning from VASP's mixer (BRMIX).", "definitions": "A positive shift is to a higher binding energy. It's that between two peaks of one sample, with one Fermi level, in the limit of few defects. A defect that moves the Fermi level also moves all the peaks together, which isn't counted. A charged defect's own potential is counted, with no screening by free carriers or by a nearby defect of the other sign. The initial-state part is from the Kohn–Sham core level in the ground state, and the screening part is the rest, which is negative where the electrons screen the hole better than at the reference. The final state is the one that an SCF with a closed shell reached, and there are no satellites, widths or intensities. Few atoms lie beside a dilute defect, so a shift doesn't show that its peak could be seen. A small v is a vacancy.", "lab_check": "This method missed its lab check, whose mark was a mean miss of 25%. On 36 shifts of a host's atom with one or two known bonds changed, r²SCAN's mean miss was 0.63 eV, or 56% of the measured shifts' mean size (59% in HSE06 and 52% in PBEsol). Of the 34 that were measured at 0.3 eV or more, it gave 33 the right sign and 1 almost no shift, but it gave the smaller shift of Si–H in silicon the wrong sign. All are lines of O, C, Si, Ge or As, so no metal's line was checked, and none was measured at a lone defect in a bulk crystal. They are of the same bond at a surface, at an interface or in a film, where its strain, screening and charge differ. Our shift was too large in 13 of the 14 where our defect was charged (mostly O–H), and too small in 15 of the 22 where it was neutral. On 6 shifts between two forms of a guest, mostly in heavily doped or implanted samples, r²SCAN's mean miss was 2.55 eV (89%), with every sign right. Most of that miss is from two shifts in SiO₂ between forms of opposite charge, which it made about 2.5 times too large.", "known_error": "In our tests in r²SCAN, a cell about twice as large moved 35 shifts at 16 charged defects by a mean 0.02 eV (1.5% of their mean size) and at most 0.08, and 12 shifts at 6 neutral ones by a mean 0.04 eV (6%) and at most 0.15, at a deep defect in silicon. A cutoff of 600 eV with harder PAW files for the light elements moved 20 shifts by a mean 0.01 eV (0.7%). Like atoms' core levels in the perfect cells differ by up to 0.04 eV, and mostly by under 0.01, so a shift of under 0.1 eV means little. Searching 61 defects again, with three times the random moves, found a lower state at 7 of their 183 stable charges (4%).", "notes": ["Any electrons in the empty site are counted in its neighbours' Bader charges, and can be shared out unevenly among like atoms, so only their sum is reliable."], "lines": [{"line": "Li 1s", "atom": "Li1", "which": "the defect's own Li", "neighbours_in_r²SCAN": "3 Se at 2.47 Å", "Bader_charge_in_r²SCAN_e": 0.86, "against": "the line of Li_Zn(-1) in the same crystal", "shift_eV": {"r²SCAN": 0.89, "HSE06": 0.91, "PBEsol": 0.86}, "agreement_between_methods": "The three methods agree on the sign. They span 0.05 eV, or 6% of their mean size.", "parts_in_r²SCAN_eV": {"initial_state": 0.8, "screening": 0.09}, "alignment_and_images_included_in_r²SCAN_eV": -0.03, "reference_sites_in_r²SCAN": [{"neighbours": "4 Se at 2.47 Å", "Bader_charge_e": 0.84}]}, {"line": "Se 3d", "atom": "Se6", "which": "the Se whose bonds the defect changes most, or one of several such, which is on or near a site of its own, 2.5 Å from the nearest part of the defect", "neighbours_in_r²SCAN": "3 Zn at 2.41 Å and 1 Li at 2.47 Å", "Bader_charge_in_r²SCAN_e": -0.92, "against": "the line of Se in the perfect crystal", "shift_eV": {"r²SCAN": -0.69, "HSE06": -0.7, "PBEsol": -0.66}, "agreement_between_methods": "The three methods agree on the sign. They span 0.04 eV, or 6% of their mean size.", "parts_in_r²SCAN_eV": {"initial_state": -0.78, "screening": 0.09}, "alignment_and_images_included_in_r²SCAN_eV": -0.29, "reference_sites_in_r²SCAN": [{"neighbours": "4 Zn at 2.45 Å", "Bader_charge_e": -0.8}]}, {"line": "Zn 2p", "atom": "Zn2", "which": "the Zn whose bonds the defect changes most, or one of several such, which is on or near a site of its own, 1.9 Å from the nearest part of the defect", "neighbours_in_r²SCAN": "3 Se at 2.52 to 2.60 Å and 2 Zn at 2.97 to 2.98 Å", "Bader_charge_in_r²SCAN_e": 0.52, "against": "the line of Zn in the perfect crystal", "shift_eV": {"r²SCAN": -0.23, "HSE06": -0.2, "PBEsol": -0.25}, "agreement_between_methods": "The three methods agree on the sign. They span 0.05 eV, or 22% of their mean size.", "parts_in_r²SCAN_eV": {"initial_state": -0.1, "screening": -0.13}, "alignment_and_images_included_in_r²SCAN_eV": -0.29, "reference_sites_in_r²SCAN": [{"neighbours": "4 Se at 2.45 Å", "Bader_charge_e": 0.8}]}], "structure_in_r²SCAN": {"shape": "One Li lies on a 4-fold site of Zn, with 3 Se at 2.47 Å. A 4-fold site of Se is empty, 2.36 Å from the Li.", "largest_force_eV_per_Å": 0.02, "triplet_above_the_closed_shell_at_this_structure_and_k_point_eV": 2.46, "nearest_and_most_shifted_atoms": {"columns": "atom, x, y and z (Å from the defect's middle), Bader charge (e), and initial-state shift (eV; Li 1s, Se 3d and Zn 2p) from its own site in the perfect crystal, or for one of the defect's own atoms from its reference", "rows": ["Li1 0.682 0.683 -0.682 +0.86 +0.80", "Zn2 -1.823 -1.826 -0.265 +0.52 -0.10", "Zn3 0.279 -1.836 1.830 +0.53 -0.10", "Zn4 -1.839 0.287 1.836 +0.54 -0.10", "Se5 2.140 2.140 0.672 -0.92 -0.78", "Se6 2.140 -0.672 -2.139 -0.92 -0.78", "Se7 -0.672 2.140 -2.140 -0.92 -0.78", "Se8 -3.380 -0.707 -2.020 -0.81 -0.32", "Se9 -0.707 -3.381 -2.021 -0.81 -0.32", "Se10 2.022 -0.707 3.381 -0.81 -0.31", "Se11 -0.705 2.023 3.382 -0.81 -0.31", "Se12 2.024 -3.383 0.706 -0.81 -0.32", "Se13 -3.384 2.025 0.705 -0.81 -0.31", "Se14 -3.470 -3.471 0.699 -0.81 -0.30", "Se15 -0.700 -3.473 3.472 -0.80 -0.29", "Se16 -3.472 -0.700 3.472 -0.80 -0.29", "Zn17 -2.082 0.754 -3.521 +0.79 -0.40", "Zn18 -2.081 3.523 -0.755 +0.79 -0.40", "Zn19 3.522 0.754 2.081 +0.79 -0.40", "Zn20 0.754 -2.082 -3.521 +0.79 -0.41", "Zn21 3.522 -2.081 -0.755 +0.79 -0.40"]}, "references": {"Li_Zn(-1)": "One Li lies on a 4-fold site of Zn, with 4 Se at 2.47 Å."}, "primitive_cell_Å": ["2.8333 -2.8333 0.0000", "-2.8333 0.0000 -2.8333", "2.8333 2.8333 0.0000"], "supercell_matrix": [[-3, 0, 3], [-3, 0, -3], [-3, -6, -3]], "nearest_image_Å": 17}, "run_times": ["r²SCAN relaxation in VASP, with core levels and a triplet's single point, 2 runs (215 to 216 atoms): 2,437 to 2,790 s each on 16 vCPUs (AMD EPYC, Intel Xeon).", "r²SCAN relaxation of the perfect cell in VASP, with core levels (216 atoms): 1,270 s on 16 vCPUs (AMD EPYC).", "r²SCAN single point in VASP, and its Bader charges in critic2, 3 runs (215 to 216 atoms): 962 to 1,218 s each on 16 vCPUs (AMD EPYC, Intel Xeon).", "r²SCAN single points without a core hole and with each, in VASP, from a semilocal warm-up, 4 runs (215 to 216 atoms): 1,303 to 3,895 s each on 16 vCPUs (AMD EPYC, Intel Xeon).", "HSE06 single point without a core hole, in VASP, from a semilocal warm-up, 3 runs (215 to 216 atoms): 5,394 to 6,090 s each on 16 vCPUs (AMD EPYC, Intel Xeon).", "HSE06 single point with a core hole, in VASP, from a semilocal warm-up, 6 runs (215 to 216 atoms): 4,536 to 7,164 s each on 16 vCPUs (AMD EPYC, Intel Xeon).", "PBEsol single points without a core hole and with each, in VASP, from a semilocal warm-up, 4 runs (215 to 216 atoms): 960 to 1,994 s each on 16 vCPUs (AMD EPYC, Intel Xeon).", "PBEsol single point without a core hole, in VASP, from a semilocal warm-up (216 atoms): 450 s on 16 vCPUs (AMD EPYC)."]}